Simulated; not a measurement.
{"formula": "KY(NH2)4", "space_group": "C2/c", "property": "band gap", "method": {"name": "HSE06, without phonons or spin–orbit coupling, but for the values that name the coupling", "program": "dft"}, "notes": ["HSE06's band edges were sought on its k-mesh, at points where the ground state's bands lie at or near their edges, and where its own levels pointed to a narrower gap. So a place that symmetry doesn't fix is usually taken from those bands, and is only rough.", "Coordinates of k are in the reciprocal axes of the conventional cell."], "structure": {"cell": {"a": 7.233, "b": 16.556, "c": 5.931, "beta": 120.32}, "sites": [["K", "4e", 0, 0.1945, 0.25], ["Y", "4e", 0, 0.434, 0.25], ["N", "8f", 0.2137, 0.4544, 0.7115], ["N", "8f", 0.2115, 0.3349, 0.2036], ["H", "8f", 0.1355, 0.0224, 0.2051], ["H", "8f", 0.1406, 0.1483, 0.7607], ["H", "8f", 0.1488, 0.3059, 0.0282], ["H", "8f", 0.216, 0.416, 0.8477]], "relaxed_in": "r²SCAN", "starting_structure": "a calculated one from the Materials Project"}, "values": {"band_gap_eV": 4.25, "gap_type": "indirect", "valence_top_at": "near k = (0.53, 1, −0.22)", "conduction_bottom_at": "Γ", "least_direct_gap_eV": 4.3, "least_direct_gap_at": "Γ", "band_gap_with_spin_orbit_eV": 4.25}, "ground_state": {"method": "r²SCAN", "program": "dft", "energy_above_hull_meV_per_atom": 0, "band_gap_eV": 3.32, "magnetic_order": "none"}, "notes_on_the_results": {"notes": ["Spin–orbit coupling doesn't change the gap in r²SCAN on this structure, and so is taken not to change HSE06's."], "on_the_method": {"known_error": "In our tests on crystals other than halides to which it gave 4 to 6 eV, HSE06 missed 14 measured band gaps by 0.4 eV on average, nearly always too narrow, and 28 edges of absorption by as much, either way."}}, "run_times": {"this_property": ["HSE06 single point with band energies (28 atoms, 20 k-points, bands at 6 k-points): 18 s on 16 vCPUs (AMD EPYC).", "r²SCAN+SOC single point with band energies (28 atoms, 40 k-points, with a search for the band edges over many further k-points): 20 s on 16 vCPUs (AMD EPYC).", "Together these used 10 vCPU-minutes.", "Of these, the runs added for a study of the band edges with spin–orbit coupling (methods run: r²SCAN+SOC) used 5.3 vCPU-minutes.", "A calculation may also rest on runs that weren't added for it."]}}